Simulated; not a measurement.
{"step": "cyclo[CH2CH2CH2CH2CHCH]* → cyclo[CH2CH2CH2CHCHCH]* + H*", "face": "Ru(10-11)", "about": "Part of a network of reactions for the thermal atomic layer deposition of Ru on itself. The slab was cut from the crystal at rev-vdW-DF2's lattice (a = 2.711, c = 4.276 Å), and is 6.5 Å thick, with its lowest 50% of atoms held. In rev-vdW-DF2 its surface energy is 10% above that of the lowest face that was tried, (0001). In rev-vdW-DF2's tests of this slab with Cl, CO and an adatom, a finer k-mesh than the energies' moved an energy of adsorption by up to 0.02 eV (1.0%), a wider cell (where the site was the same) by 0.008 eV (0.4%), and more held layers by 0.09 eV (4.8%), where the percentages are of those energies' mean size.", "method": "Plane-wave PAW DFT in our DFT code. rev-vdW-DF2 made the structures and vibrations, from starts that learned potentials proposed, and r²SCAN+rVV10, optB88-vdW and RPBE are single points on those structures. optB88-vdW is close kin to rev-vdW-DF2, so their agreement shows little, and RPBE has no dispersion, so it binds large fragments too weakly. A star marks what is adsorbed. Each fragment is alone in its cell on a clean face, where a film that grows is crowded and rough. Energies are electronic, with no zero-point energy unless they say so. The slab is Ru56, with its lowest 28 atoms held, in a cell of 0.93 nm² by 25 Å, with a dipole correction. Its k-mesh is 2×2 shifted for structures and 3×3 for energies, which are extrapolated from a Gaussian smearing of 0.2 eV. Each energy had a search for lower electronic states. rev-vdW-DF2's also tested for a magnet, and the other methods have spin only where it found one. Wavenumbers are with the slab held still, so by the reduced mass the stretch of a bond to one of its atoms is too low, by up to about half where that atom is much the lighter. Reactants and products are each at their lowest found, and apart, from runs that aren't among those timed here. Free molecules and solids were relaxed in rev-vdW-DF2 too, in cells and meshes of their own, and each method has one cutoff for them and the slab. Atoms count as bonded within 1.22 times the sum of their covalent radii plus 0.1 Å, and hollows of different stacking aren't told apart.", "search": "The learned potential PET-MAD began 18 scans and 40 guesses with the bonds half made, and refined the lowest, which it also tried at 24 other places. Another learned potential climbed from 32 copies of the lowest tops. DFT tried 3 of the lowest paths, and a lower one may exist. Moves between sites and conformers are taken to be faster than the step. One calculator jumped between all these structures, which is the likely cause of any warning on its trajectory's energy.", "known_errors": ["Against 15 barriers of small molecules on Ru, Rh, Ir and NiAl, derived from measurements (three are those of functionals that match molecular beams, one of them RPBE), the mean absolute error was 0.41 eV (46% of the mean size) in rev-vdW-DF2, 0.50 (55%) in r²SCAN+rVV10, 0.35 (39%) in optB88-vdW and 0.16 (18%) in RPBE. On average rev-vdW-DF2 put the 7 from the gas 0.56 eV (77%) too low, the 5 splittings on the surface 0.29 eV (31%) too low and the 3 recombinations 0.28 eV (22%) too high. In rev-vdW-DF2, 29 differences between them of over 0.2 eV (0.87 on average) were 58% off, and 86% had the right sign. So rev-vdW-DF2 missed our pass mark (0.2 eV and 25%, with differences under 50% off and 85% right in sign). RPBE met it. Trends between faces are barely tested. No measured case had a halogen, a precursor or a large ligand, or was on Mo or a silicide.", "A random 162 steps were searched again on PET-MAD alone, about three times as hard and from another seed. In rev-vdW-DF2 its top was over 0.1 eV lower (about 14% of a typical barrier) in 24, and that much higher in 11. Only 10 of the lower ones were converged saddles that lead to the products, and those were at most 0.5 eV lower.", "As a test of the program alone, VASP made r²SCAN+rVV10 single points on the same structures for 1099 steps of smaller fragments without spin. Its barriers differed from our DFT code's by a mean 0.004 eV (0.6% of their mean size), and by at most 0.03."], "outcome": "The top is a saddle that was converged on DFT's forces, with a negative curvature along its mode. DFT relaxations from its two sides gave the structures before and after it. Those could stop at 0.05 eV/Å, so either may be a shelf and no true minimum.", "top_above_the_reactants_eV": {"rev-vdW-DF2": 0.17, "r²SCAN+rVV10": 0.14, "optB88-vdW": 0.22, "RPBE": 0.42, "range": "0.28 eV, 118% of their mean size (0.08 eV without RPBE)"}, "top_above_the_free_molecule_eV": {"rev-vdW-DF2": -1.54, "r²SCAN+rVV10": -1.87, "optB88-vdW": -1.4, "RPBE": 0.11, "range": "1.98 eV, 161% of their mean size (0.47 eV without RPBE)", "signs": "differ, but only by RPBE's"}, "reaction_energy_eV": {"rev-vdW-DF2": -0.55, "r²SCAN+rVV10": -0.68, "optB88-vdW": -0.37, "RPBE": -0.08, "range": "0.60 eV, 143% of their mean size (0.31 eV without RPBE)", "signs": "agree"}, "rates": {"about": "By transition-state theory, at kT/h over the highest in free energy of the top and the two sides, with no tunnelling, diffusion or count of equivalent paths. Where two fragments meet, a constant is per site, and is to be multiplied by both coverages. The adsorbate's atoms vibrate harmonically on a rigid slab, with imaginary modes and those under 50 cm⁻¹ raised to that, which understates the entropy of what is loosely bound.", "°C": [200, 300, 400], "forward": {"rev-vdW-DF2_zero_point_change_to_the_top_eV": -0.11, "rev-vdW-DF2_prefactor_over_the_top_at_300_°C_per_s": "3.2e+12", "log10_rate_constant_per_s": {"rev-vdW-DF2": [11.9, 12.0, 12.2], "r²SCAN+rVV10": [12.1, 12.3, 12.3], "optB88-vdW": [11.3, 11.6, 11.8], "RPBE": [9.2, 9.8, 10.3], "range": [2.9, 2.5, 2.0], "range_without_RPBE": [0.8, 0.7, 0.5]}}, "backward": {"rev-vdW-DF2_zero_point_change_to_the_top_eV": 0.08, "rev-vdW-DF2_prefactor_over_the_top_at_300_°C_per_s": "2.8e+13", "log10_rate_constant_per_s": {"rev-vdW-DF2": [4.9, 6.4, 7.5], "r²SCAN+rVV10": [3.8, 5.5, 6.7], "optB88-vdW": [6.3, 7.6, 8.5], "RPBE": [7.2, 8.4, 9.2], "range": [3.4, 2.9, 2.5], "range_without_RPBE": [2.5, 2.1, 1.8]}}, "from_the_gas": {"about": "Of an ideal gas that is trapped at every collision, and then either leaves or takes this step, on 15 sites a nm².", "collisions_per_site_and_s_at_10_Pa": [8900.0, 8100.0, 7500.0], "log10_chance_per_collision": {"rev-vdW-DF2": [0.0, 0.0, 0.0], "r²SCAN+rVV10": [0.0, 0.0, 0.0], "optB88-vdW": [0.0, 0.0, 0.0], "RPBE": [-4.6, -4.6, -4.5], "range": [4.6, 4.6, 4.5], "range_without_RPBE": [0.0, 0.0, 0.0]}}}, "in_rev-vdW-DF2": {"apart": {"cyclo[CH2CH2CH2CH2CHCH]*": "C to 2 Ru (×2); H to 1 Ru (×2)", "cyclo[CH2CH2CH2CHCHCH]*": "C to 1 Ru (×5); H to 1 Ru (×2)", "H*": "H to 3 Ru"}, "along_the_path": {"before": {"eV_against_the_top_on_the_structures_mesh": -0.05, "parting_C14–H16_Å": 1.22, "bonded": "C to 1 Ru (×3); H to 1 Ru"}, "top": {"eV_against_the_top_on_the_structures_mesh": 0.0, "parting_C14–H16_Å": 1.45, "bonded": "C to 1 Ru (×3); H to 1 Ru"}, "after": {"eV_against_the_top_on_the_structures_mesh": -0.53, "parting_C14–H16_Å": 2.48, "bonded": "C to 2 Ru; H to 1 Ru; C to 1 Ru (×2); H to 2 Ru"}}, "at_the_top": {"bonds_to_the_slab_Å": {"C1–Ru(s)": [2.25], "C3–Ru(s)": [2.17], "C14–Ru(s)": [2.27], "H16–Ru(s)": [1.71]}, "own_bonds_Å": {"C1–C3": 1.47, "C3–C5": 1.52, "C5–C8": 1.52, "C8–C11": 1.52, "C1–C14": 1.47, "C11–C14": 1.53}, "bader_charge_e": -0.24, "bader_charges_e": {"C1": -0.16, "C3": -0.13, "C5": 0.05, "C8": 0.04, "C11": 0.06, "C14": -0.08}, "work_function_eV": {"clean": 5.2, "with_it": 4.03}, "d_band_centre_of_the_bonded_atoms_when_clean_eV": -1.38, "largest_move_of_a_slab_atom_Å": 0.13, "wavenumbers_cm-1": "732i 59 75 114 188 220 321 349 393 458 476 508 602 665 773 817 822 865 895 903 979 1005 1040 1056 1081 1107 1131 1153 1228 1242 1272 1293 1315 1335 1342 1397 1412 1425 1786 2597 2775 2864 2880 2916 2931 2964 2966 2994", "structure_Å": "C1 0.00 0.00 1.88; H2 -0.57 -0.96 1.95; C3 -0.81 1.22 1.91; H4 -1.88 0.99 2.09; C5 -0.33 2.35 2.82; H6 -0.74 2.15 3.84; H7 -0.76 3.31 2.51; C8 1.18 2.43 2.94; H9 1.67 2.82 2.00; H10 1.47 3.21 3.68; C11 1.81 1.10 3.31; H12 1.49 0.83 4.33; H13 2.91 1.18 3.32; C14 1.37 -0.04 2.39; H15 1.67 -1.03 2.77; H16 2.46 0.02 1.45; Ru(s) 1.39 0.05 0.12; Ru(s) -0.88 1.46 -0.24"}}, "notes": ["No barrier was sought between the gas and its adsorbed state."], "run_times": ["a search for a fragment's poses with the learned potential PET-MAD (72 atoms): 356 s on 16 vCPUs (AMD EPYC).", "a search for a step's saddles with the learned potential PET-MAD (72 atoms): 292 s on 16 vCPUs (AMD EPYC).", "rev-vdW-DF2 search for a saddle and its ends in our DFT code, with the learned potential PET-MAD choosing the steps (72 atoms): 465 s on 16 vCPUs (AMD EPYC).", "rev-vdW-DF2 relaxation of a slab in our DFT code (56 atoms): 27 s on 16 vCPUs (AMD EPYC).", "rev-vdW-DF2 single point on a slab in our DFT code, with a search for lower electronic states, 3 runs (56 to 72 atoms): 19 to 386 s each on 16 vCPUs (AMD EPYC).", "r²SCAN+rVV10 single point on a slab in our DFT code, with a search for lower electronic states, 2 runs (56 to 72 atoms): 107 to 822 s each on 16 vCPUs (AMD EPYC, Intel Xeon).", "optB88-vdW single point on a slab in our DFT code, with a search for lower electronic states, 2 runs (56 to 72 atoms): 68 to 152 s each on 16 vCPUs (Intel Xeon).", "RPBE single point on a slab in our DFT code, with a search for lower electronic states, 2 runs (56 to 72 atoms): 29 to 91 s each on 16 vCPUs (AMD EPYC, Intel Xeon).", "searches for saddles and their ends with a learned potential, and not DFT (72 atoms): 15 s on one shared H100.", "rev-vdW-DF2 force constants of an adsorbate by finite differences in our DFT code, 3 runs (72 atoms): 494 to 1,275 s each on 16 vCPUs (Intel Xeon)."]}